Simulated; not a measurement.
{"reaction": "Ir(CO)3 → Ir(CO)2 + CO", "what": "Loss of CO from tricarbonyliridium as a neutral molecule, in the gas", "ligands": {"CO": "carbonyl"}, "about": "Each species is calculated as one uncharged molecule in vacuum, in its lowest form found, whatever its form in a real solid, liquid or vapour. Molecules are chosen to fill series, and some have never been made.", "series": ["Loss of CO from M(CO)3 as a neutral molecule, in the gas"], "method": {"program": "The DFT code, in Gaussian basis sets, with all electrons and scalar relativity (X2C).", "structures": "Shapes, conformers and spins were searched with the learned potential OrbMol-v2. The lowest few of each spin were then relaxed in PBE0-D3(BJ), which also gave the harmonic vibrations. That used x2c-TZVPPall on C and H, and the energies' basis on other atoms.", "energies": "Single points on those structures, each with a search for lower electronic states, in x2c-TZVPPall (quadruple zeta from K on) with added diffuse functions, and with no counterpoise correction. Open shells are unrestricted, and so is a singlet where that lowers it. Each species has the spin that is lowest in ωB97M-V, which is the main method. ωB97M(2) is a double hybrid. Its second-order term can fail badly for a partly filled d shell, above all in the first row.", "CCSD(T)": "On restricted Hartree–Fock orbitals, in x2c-TZVPPall, plus MP2's change on going to x2c-QZVPPall with added diffuse functions. Hf to Hg instead have cc-pwCVTZ-PP and cc-pwCVQZ-PP, with core potentials. The valence is correlated, with any shells just under it, and the rest is frozen. It isn't extrapolated to a complete basis.", "thermal_terms": "An ideal gas at 1 bar, of rigid rotors with PBE0-D3(BJ)'s unscaled harmonic vibrations. The entropy of modes under about 100 cm⁻¹ is damped by Grimme's formula. Only one conformer counts, so entropies and free energies of floppy molecules are rough. All the methods share these terms, and the spin–orbit shift.", "charges_and_bond_orders": "Intrinsic charges and spin populations come from the DFT code's own form of intrinsic atomic orbitals, and bond orders are Wiberg–Mayer indices in similar orbitals.", "spin_orbit_coupling": "Its shift is that of self-consistent two-component PBE0, in a triple-zeta basis with spin–orbit core potentials on heavy atoms. A light degenerate radical has its first-order lowering instead, and a free F, Cl or Br atom has its hydride's shift plus that lowering (an atom's from the DFT code's built-in PBE atom)."}, "check_against_measurements": "This reaction counts as unchecked, as the check had too few cases like it. On 25 measured binding enthalpies of neutral ligands (mostly CO on transition metals, and amines and ethers on group 13), ωB97M-V is off by a mean of 13 kJ/mol (12%), and misses the marks that were set beforehand.", "check_of_the_search": "Of 139 random reactions that were searched again, with 2.5 times the effort and other random starts, 0 of 263 species and 2 of 32 saddles came out over 4 kJ/mol lower. The largest fall in a barrier was 41 kJ/mol (13%). The reaction enthalpies moved by a mean of 0.1 kJ/mol (0.04%). That leaves out 1 whose repeat hadn't ended.", "doubts": ["Some of these results are doubtful; see the notes after them."], "products_less_reactants": {"enthalpy_at_298_K_kJ_per_mol": {"ωB97M-V": 114.8, "PBE0-D3(BJ)": 156.9, "r²SCAN-D4": 174.5, "ωB97M(2)": 139.8, "CCSD(T)": 126.9}, "agreement": "The 5 values agree on its sign. They span 60 kJ/mol, or 52% of ωB97M-V's.", "its_parts_kJ_per_mol": {"ωB97M-V electronic energy": 147.1, "spin–orbit shift": -27.9, "PBE0-D3(BJ) zero-point energy": -8.0, "heating to 298 K": 3.5}, "PBE0-D3(BJ)_entropy_at_298_K_J_per_mol_K": 131, "ωB97M-V_Gibbs_energy_at_1_bar_kJ_per_mol": {"298 K": 76, "500 K": 49, "700 K": 23}, "D3(BJ)_dispersion's_part_of_PBE0's_value_kJ_per_mol": 5.9}, "the_broken_bond_in_PBE0-D3(BJ)": {"ligand": "CO", "distances_Å": {"Ir–C": 1.917}, "bond_order": 0.89, "relaxed_force_constant_N_per_m": 290, "ligand's_intrinsic_charge_e": -0.11, "ligand's_Bader_charge_e": -0.15, "electronic_energy_to_part_the_unrelaxed_fragments_kJ_per_mol": 231, "their_relaxation_afterwards_kJ_per_mol": {"the rest": -41, "the ligand": -1}}, "ceilings_on_the_rate": {"method": "A rough ceiling, as no path was searched: the equilibrium constant, times the rate at which the two products would rejoin if every collision of hard spheres 5 Å across did so, and at most kT/h. A barrier to rejoining, a change of spin or the need to line up makes the real rate lower, perhaps by powers of ten. It's the forward rate alone, in the high-pressure limit, so a small molecule at a reactor's pressure can be far slower, and a surface far faster. The rates aren't checked against measurements, and an error of 10 kJ/mol changes one 8-fold at 300 °C. The methods share their entropies, whose error can be tenfold too, and isn't in the spread.", "200 °C": {"log10_of_the_rate_per_s": {"ωB97M-V": 4.1, "PBE0-D3(BJ)": -0.6, "r²SCAN-D4": -2.5, "ωB97M(2)": 1.3, "CCSD(T)": 2.7}, "spread_across_methods_in_powers_of_ten": 6.6, "in_ωB97M-V": {"set_by": "the products' parting", "ΔH_kJ_per_mol": 114, "log10_of_the_prefactor_of_exp(−ΔH/RT)_per_s": 16.7}}, "300 °C": {"log10_of_the_rate_per_s": {"ωB97M-V": 6.2, "PBE0-D3(BJ)": 2.4, "r²SCAN-D4": 0.8, "ωB97M(2)": 4.0, "CCSD(T)": 5.1}, "spread_across_methods_in_powers_of_ten": 5.4, "in_ωB97M-V": {"set_by": "the products' parting", "ΔH_kJ_per_mol": 114, "log10_of_the_prefactor_of_exp(−ΔH/RT)_per_s": 16.6}}, "400 °C": {"log10_of_the_rate_per_s": {"ωB97M-V": 7.8, "PBE0-D3(BJ)": 4.5, "r²SCAN-D4": 3.1, "ωB97M(2)": 5.8, "CCSD(T)": 6.8}, "spread_across_methods_in_powers_of_ten": 4.6, "in_ωB97M-V": {"set_by": "the products' parting", "ΔH_kJ_per_mol": 113, "log10_of_the_prefactor_of_exp(−ΔH/RT)_per_s": 16.5}}}, "species": [{"species": "Ir(CO)3", "name": "tricarbonyliridium", "formula": "C3IrO3", "spin": "doublet", "⟨S²⟩_in_ωB97M-V": 0.756, "starts_relaxed": {"by the learned potential": 16, "by DFT, until clearly higher": 5}, "in_PBE0-D3(BJ)": {"bonds_to_the_centre": [{"ligand": "CO", "count": 2, "distances_Å": {"Ir–C": 1.917}, "bond_order": 0.89, "relaxed_force_constant_N_per_m": 290, "ligand's_intrinsic_charge_e": -0.11}, {"ligand": "CO", "count": 1, "distances_Å": {"Ir–C": 1.842}, "bond_order": 1.1, "relaxed_force_constant_N_per_m": 398, "ligand's_intrinsic_charge_e": -0.07}], "angles_degrees": {"C–Ir–C": [98, 164]}, "centre's_charge_e": {"intrinsic": 0.28, "Bader": 0.41}, "centre's_intrinsic_spin_population": 0.43, "dipole_moment_D": 0.43, "highest_filled_level_eV": -6.28, "orbital_gap_eV": 2.72, "zero_point_energy_kJ_per_mol": 63.7, "entropy_at_298_K_J_per_mol_K": 375, "strongest_harmonic_infrared_bands_[cm⁻¹,km/mol]": [[425, 59], [491, 44], [547, 44], [2099, 1990], [2115, 868]], "atoms_Å": "Ir 0.000 0.000 0.000; C -0.211 -1.859 0.420; O -0.384 -2.953 0.678; C -1.748 0.525 0.251; O -2.830 0.850 0.407; C 0.728 1.704 -0.494; O 1.114 2.734 -0.781"}}, {"species": "Ir(CO)2", "name": "dicarbonyliridium", "formula": "C2IrO2", "spin": "doublet", "⟨S²⟩_in_ωB97M-V": 0.754, "starts_relaxed": {"by the learned potential": 16, "by DFT, until clearly higher": 6}, "in_PBE0-D3(BJ)": {"bonds_to_the_centre": [{"ligand": "CO", "count": 2, "distances_Å": {"Ir–C": 1.907}, "bond_order": 0.9, "relaxed_force_constant_N_per_m": 294, "ligand's_intrinsic_charge_e": -0.01}], "angles_degrees": {"C–Ir–C": [180]}, "centre's_charge_e": {"intrinsic": 0.02, "Bader": 0.24}, "centre's_intrinsic_spin_population": 1.06, "dipole_moment_D": 0.0, "highest_filled_level_eV": -6.59, "orbital_gap_eV": 3.29, "zero_point_energy_kJ_per_mol": 42.4, "entropy_at_298_K_J_per_mol_K": 309, "strongest_harmonic_infrared_bands_[cm⁻¹,km/mol]": [[419, 161], [2113, 2260]], "atoms_Å": "Ir 0.000 0.000 0.000; C -1.595 0.411 0.961; O -2.544 0.655 1.533; C 1.595 -0.411 -0.962; O 2.544 -0.655 -1.534"}}, {"species": "CO", "name": "carbon monoxide", "formula": "CO", "smiles": "[C-]#[O+]", "spin": "singlet"}], "notes_on_the_results": {"doubts": ["Ir(CO)2 has a degenerate ground state, whose spin–orbit lowering (about 42 kJ/mol to first order) is treated only roughly, and may be missed in part or wholly. Every method shares that error."]}, "run_times": ["search over shapes, conformers and spins, with the learned potential OrbMol-v2, 3 runs (2 to 7 atoms): 11 to 31 s each on 4 vCPUs (AMD EPYC, Intel Xeon).", "PBE0-D3(BJ) relaxations and vibrations, in the DFT code, 3 runs (2 to 7 atoms): 6 to 2,210 s each on 4 vCPUs (AMD EPYC).", "single points in four functionals, with PBE0's charges and bond orders, in the DFT code, 3 runs (2 to 7 atoms): 9 to 365 s each on 4 vCPUs (AMD EPYC).", "PBE0 single points without and with spin–orbit coupling, in the DFT code, 3 runs (2 to 7 atoms): 3 to 35 s each on 4 vCPUs (AMD EPYC).", "CCSD(T) in a triple-zeta basis, and MP2 in a quadruple-zeta one, in the DFT code (7 atoms): 354 s on 16 vCPUs (AMD EPYC).", "CCSD(T) in a triple-zeta basis, and MP2 in a quadruple-zeta one, in the DFT code (5 atoms): 175 s on 8 vCPUs (AMD EPYC).", "CCSD(T) in a triple-zeta basis, and MP2 in a quadruple-zeta one, in the DFT code (2 atoms): 3 s on 4 vCPUs (AMD EPYC).", "PBE0-D3(BJ) single points of the two unrelaxed fragments, in the DFT code (5 atoms): 11 s on 4 vCPUs (AMD EPYC)."]}